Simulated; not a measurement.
{"formula": "Sr2FeAlO6", "space_group": "P4/mmm", "property": "band gap", "method": {"name": "HSE06, without phonons or spin–orbit coupling", "program": "dft", "known_error": "In our tests HSE06 left no gap in two magnets that are measured to have one of about 1 eV or more."}, "notes": ["The calculation keeps the crystal's symmetry, so it could miss a gap that needs orbitals or charges to order, or atoms to pair.", "The remaining notes are on the crystal's structure and ground state.", "r²SCAN+U can choose the wrong magnetic order, or give one to a crystal that really has none."], "caution": "The crystal's structure or ground state is in some doubt; see the notes after the results.", "structure": {"cell": {"a": 3.811, "c": 7.618}, "sites": [["Sr", "2g", 0, 0, 0.2532], ["Fe", "1c", 0.5, 0.5, 0], ["Al", "1d", 0.5, 0.5, 0.5], ["O", "2e", 0, 0.5, 0.5], ["O", "2f", 0, 0.5, 0], ["O", "2h", 0.5, 0.5, 0.2433]], "relaxed_in": "r²SCAN+U (U = 2.5 eV on Fe)", "starting_structure": "a calculated one, made by putting other elements into a structure from the Materials Project or the Crystallography Open Database and relaxing it with the learned potential PET-OMat"}, "values": {"band_gap_eV": 0.0, "sizes_of_the_largest_moments_within_atomic_spheres_μB": {"Fe": 3.13, "O": 0.19}}, "ground_state": {"method": "r²SCAN+U", "program": "dft", "energy_above_hull_meV_per_atom": 42, "band_gap_eV": 0.0, "magnetic_order": "ferromagnetic"}, "notes_on_the_results": {"notes": ["Neither spin has a gap at the Fermi level in HSE06.", "The remaining notes are on the crystal's structure and ground state.", "The crystal comes out as a metal with its U, which suits insulators: a U favours moments, and an order of charges or orbitals that would open a gap can be missed."]}, "run_times": {"this_property": ["HSE06 single point with band energies, 2 runs (10 atoms, 128 k-points, bands at 4 k-points, spin-polarised): 2.0 to 2.6 min each on 16 vCPUs (AMD EPYC).", "PBEsol+U single point, 6 runs (10 atoms, 32 k-points, spin-polarised): 6 to 8 s each on 4 vCPUs (AMD EPYC), summing to 39 s.", "PBEsol+U search for the lowest filling of the orbitals (10 atoms, 32 k-points, spin-polarised, light settings): 84 s on 4 vCPUs (AMD EPYC).", "Together these used 81 vCPU-minutes."]}}